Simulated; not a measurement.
{"formula": "Sr5Si3", "space_group": "I4/mcm", "property": "Seebeck coefficient against doping and temperature", "of": {"carriers": "holes"}, "method": {"name": "Boltzmann equation at a constant relaxation time, on r²SCAN's bands with spin–orbit coupling", "program": "The DFT code and BoltzTraP2 26.3.1", "known_error": "In our tests on six undoped semimetals at 300 K, it had the wrong sign in four, and missed the measured coefficients by 9 to 177 μV/K. In later tests with the DFT code on ScAs and WSi₂, whose bands overlap by over 1 eV, it had the right signs, and missed their small coefficients by up to 7 μV/K. Our only test on a doped crystal whose bands overlap by over 0.1 eV in r²SCAN was Cu₃SbSe₄, which is really a semiconductor, and there it missed measured coefficients by up to 340 μV/K."}, "notes": ["BoltzTraP2 interpolated the bands from 550 k-points that symmetry leaves distinct, and misses further points near the edges by about 1 meV.", "Each mass is that of one parabolic band with as many holes and the same conductivity or Seebeck coefficient. Those are of the holes alone, and count the undoped crystal's own among them.", "The values without an axis are for grains of all orientations side by side.", "While one sign of carrier conducts, the coefficient depends on how the relaxation time changes with energy, and not on its length. The second set of values has scattering in proportion to the density of states, which in doped crystals missed measurements by more, nearly always falling short, and sometimes had the wrong sign. Among undoped semimetals it had the measured sign in CoSi, NbP, NbAs, TaAs and ScAs, but on r²SCAN's bands not in Fe₂VAl.", "Doping only moves the Fermi level in the static crystal's bands, which is crude at 10²¹ per cm³. Phonon drag and polarons are left out, and whether the crystal can be so doped or so heated isn't calculated."], "caution": "Some of these results are doubtful; see the notes after them.", "structure": {"cell": {"a": 8.096, "c": 15.789}, "sites": [["Sr", "4c", 0, 0, 0], ["Sr", "16l", 0.181, 0.681, 0.1398], ["Si", "4a", 0, 0, 0.25], ["Si", "8h", 0.3926, 0.8926, 0]], "relaxed_in": "r²SCAN", "starting_structure": "a measured one from the Crystallography Open Database"}, "values": {"net_doping_per_cm3": [1e+18, 1e+19, 1e+20, 1e+21], "seebeck_coefficient_microvolt_per_K": {"300 K": [11, 11, 11, 8], "600 K": [10, 10, 11, 12], "900 K": [0, 0, 1, 9]}, "seebeck_coefficient_with_scattering_by_density_of_states_microvolt_per_K": {"300 K": [1, 2, 3, 2], "600 K": [-22, -22, -20, -20], "900 K": [-41, -41, -41, -41]}, "seebeck_coefficient_by_axis_microvolt_per_K": {"a": {"300 K": [14, 14, 13, 8], "600 K": [14, 14, 14, 9], "900 K": [4, 4, 5, 7]}, "c": {"300 K": [-37, -36, -35, 8], "600 K": [-43, -43, -38, 51], "900 K": [-37, -37, -31, 38]}}, "conductivity_over_relaxation_time_1e18_per_ohm_m_s": {"300 K": [40, 40, 41, 46], "600 K": [41, 41, 41, 45], "900 K": [42, 42, 42, 44]}, "conductivity_over_relaxation_time_by_axis_1e18_per_ohm_m_s": {"a": {"300 K": [57, 57, 58, 66], "600 K": [57, 57, 57, 63], "900 K": [58, 58, 58, 61]}, "c": {"300 K": [7.7, 7.6, 7.3, 5.6], "600 K": [9.1, 9.1, 8.8, 8.2], "900 K": [12, 12, 12, 11]}}, "undoped_seebeck_coefficient_microvolt_per_K": {"300 K": 11, "600 K": 10, "900 K": 0}, "undoped_seebeck_coefficient_with_scattering_by_density_of_states_microvolt_per_K": {"300 K": 1, "600 K": -22, "900 K": -42}, "undoped_seebeck_coefficient_by_axis_microvolt_per_K": {"a": {"300 K": 14, "600 K": 14, "900 K": 4}, "c": {"300 K": -37, "600 K": -44, "900 K": -37}}, "undoped_conductivity_over_relaxation_time_1e18_per_ohm_m_s": {"300 K": 40, "600 K": 41, "900 K": 42}, "undoped_conductivity_over_relaxation_time_by_axis_1e18_per_ohm_m_s": {"a": {"300 K": 57, "600 K": 57, "900 K": 58}, "c": {"300 K": 7.7, "600 K": 9.1, "900 K": 12}}, "undoped_carriers_of_each_sign_per_cm3": {"300 K": 4.7e+20, "600 K": 5.4e+20, "900 K": 6.7e+20}, "fermi_level_below_the_valence_band_top_eV": {"300 K": [0.11, 0.11, 0.12, 0.21], "600 K": [0.1, 0.1, 0.11, 0.2], "900 K": [0.09, 0.09, 0.1, 0.17]}, "conductivity_mass_in_electron_masses": {"300 K": [0.61, 0.61, 0.62, 0.8], "600 K": [0.73, 0.73, 0.75, 0.99], "900 K": [0.99, 0.99, 1.0, 1.3]}, "seebeck_mass_in_electron_masses": {"300 K": [1.3, 1.3, 1.3, 0.89], "600 K": [1.2, 1.2, 1.2, 1.0], "900 K": [1.2, 1.2, 1.2, 1.1]}, "highest_power_factor_over_relaxation_time_1e10_W_per_m_K2_s": {"300 K": 0.47, "600 K": 0.69, "900 K": 0.4}, "doping_at_that_power_factor_per_cm3": {"300 K": 1e+17, "600 K": 6e+20, "900 K": 1e+21}, "seebeck_coefficient_at_that_power_factor_microvolt_per_K": {"300 K": 11, "600 K": 13, "900 K": 9}, "overlap_of_these_bands_eV": 0.32}, "ground_state": {"method": "r²SCAN", "program": "dft", "energy_above_hull_meV_per_atom": 2, "magnetic_order": "none"}, "notes_on_the_results": {"notes": ["The undoped crystal's own electrons and holes change the coefficient by 10 μV/K or more up to 10²¹ per cm³ at 300 K, up to 10²¹ at 600 K and up to 10²¹ at 900 K, and the second set's often at heavier doping and lower temperature too. Those values hang on the overlap, and on giving electrons and holes the same relaxation time. r²SCAN can close a real gap. HSE06 gives these bands no gap.", "The bands have an overlap of 0.32 eV, against an overlap of 0.33 eV without spin–orbit coupling. A narrow gap or an overlap can change much with the method, and these results with it.", "Within 0.3 eV of their top, the valence bands have maxima at the zone-boundary point k = (0.5, 0.5, 0) (one valley) and at the zone-boundary point k = (0.5, 0.5, 0.5) (one valley, 0.01 eV lower). Here k is in the reciprocal axes of the conventional cell. Valleys with a barrier of under 15 meV between them count as one.", "If the real crystal has a gap, even HSE06 may leave it too narrow or closed, since the structure was relaxed without one, which can move the bonds that set it.", "The undoped values hang on the overlap, and the coefficient above all on the assumption that electrons and holes have the same relaxation time. At 600 K the two sets disagree even in its sign, so the bands alone don't settle it.", "The highest power factor is sought among the dopings of 10¹⁷ to 10²¹ per cm³ that give the coefficient the carriers' own sign, and leave the Fermi level within 0.5 eV of the overlap. At 300 and 900 K it is still rising at one of those limits. At 300, 600 and 900 K its coefficient is under 100 μV/K in size, so the carriers' own conduction of heat would leave a poor thermoelectric."]}, "run_times": {"this_property": ["r²SCAN+SOC single point with band energies, 4 runs (16 atoms, 5×5×5 k-mesh): from 23 s (bands at 12 k-points) to 2.8 min (bands at 246 k-points) on 16 vCPUs (AMD EPYC), summing to 7.0 min.", "BoltzTraP2, band interpolation and Boltzmann transport (16 atoms, 17 bands, 550 irreducible k-points): 8 s on 4 vCPUs (AMD EPYC).", "BoltzTraP2, band interpolation and search for valleys (16 atoms, 17 bands, 550 irreducible k-points): 6 s on 4 vCPUs (AMD EPYC).", "Together these used 1.9 vCPU-hours."]}}